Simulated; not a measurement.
{"formula": "Mn2B", "space_group": "Fddd", "property": "orbital make-up of the electronic states", "method": {"name": "r²SCAN, with Löwdin's projections of the states", "program": "our DFT code", "known_error": "In our tests on 61 crystals, our DFT code and VASP agreed within 0.05 eV on a centre and 1 point on a share nine times in ten, but another choice of orbitals often changes a share by 10 to 60% of itself, and typically moves a centre by 0.1 eV, or by 0.3 for an early metal's d and 0.7 for a metal's p."}, "notes": ["Our DFT code projects the states on free atoms' orbitals, made orthogonal by Löwdin's method, and our own script averages over energy, so counts and shares are approximate.", "A shell's centre is the mean energy of the middle 80% of its filled states, over all its element's atoms, and its marks are the means around their 10% and 90% points. Its count includes its share of the bonds, so a formally empty shell has one too.", "Energies are from the Fermi level, and states are counted down to −12 eV, or −17 for B 2p. A shell may have gaps between its marks, so its centre is a mean and needn't be a level. Weight in a distant band can pull a mark far out, and the centre too.", "Densities of states are of both spins, and are converged to about 5%, except beside narrow peaks and in dips. Those at the Fermi level are averaged over about 0.1 eV, so beside a steep edge they take in its tail.", "The rest of the states lies in shells that aren't named, such as most elements' outer s, or in no orbital, as between the atoms. Most metals' empty p shells aren't projected on, so their neighbours' counts and shares take in part of that weight.", "The remaining notes are on the crystal's structure and ground state.", "r²SCAN can give a metal moments that are too large, or that the real one lacks, and can choose the wrong order."], "values": {"filled_shells": {"Mn 3d": {"electrons_per_atom": 5.8, "centre_eV": -2.8, "lower_mark_eV": -5.2, "upper_mark_eV": -0.8}, "B 2p": {"electrons_per_atom": 2.7, "centre_eV": -4.91, "lower_mark_eV": -8.6, "upper_mark_eV": -2.1}}, "states_at_the_fermi_level_per_eV_per_atom": 0.22, "mean_states_per_eV_per_atom_in_ranges_from_the_fermi_level": {"−1.5 to 0 eV": 0.66, "−0.3 to 0 eV": 0.2, "0 to 0.3 eV": 0.45, "0 to 1.5 eV": 0.96}, "shares_at_the_fermi_level_percent": {"Mn 3d": 89, "B 2p": 7, "the rest": 4}, "states_at_the_fermi_level_per_eV_per_atom_of_its_element": {"Mn 3d": 0.3, "B 2p": 0.044}}, "structure": {"origin_choice": 2, "cell": {"a": 4.151, "b": 7.273, "c": 14.563}, "sites": [["Mn", "16f", 0.125, 0.2936, 0.125], ["Mn", "16g", 0.125, 0.125, 0.5436], ["B", "16g", 0.125, 0.125, 0.0003]], "relaxed_in": "r²SCAN", "starting_structure": "a calculated one from the Open Quantum Materials Database"}, "ground_state": {"method": "r²SCAN", "program": "our DFT code", "energy_above_hull_meV_per_atom": 37, "magnetic_order": "antiferromagnetic"}, "notes_on_the_results": {"notes": ["Within 1.5 eV of the Fermi level the density of states, per eV and atom and averaged over about 0.1 eV, is highest (1.77) at +1.25 eV. Within 1.5 eV of the Fermi level it is lowest (0.16) at −0.10 eV."]}, "run_times": {"this_property": ["Our DFT code, r²SCAN single point with density of states (12 atoms, 10×10×10 k-mesh, 19×19×19 k-mesh for the density of states, spin-polarised): 5.0 min on 16 vCPUs (AMD EPYC)."]}}